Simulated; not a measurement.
{"formula": "Ni2HfGa", "space_group": "Fm-3m", "property": "relaxed structure and ground state", "method": {"name": "optB86b-vdW", "program": "VASP 6.6.1", "in_general": "The crystal is relaxed with density functional theory in VASP, a plane-wave PAW code, using optB86b-vdW, a nonlocal van der Waals functional, with spin. DFT starts from a learned potential's guess (PET-MAD or PET-OMat) where that lies near the starting structure, and from the starting structure too where the guess goes far. A few collinear magnetic orders are tried wherever a moment survives, and the relaxation keeps the starting symmetry unless such an order lowers it. All this is at 0 K, for perfectly ordered crystals, without zero-point energy, spin–orbit coupling or a Hubbard U. VASP gives the energies, forces and stresses, and our own optimiser moves the atoms and the cell, with the stress corrected for the finite cutoff."}, "values": {"volume_Å3_per_atom": 13.75, "density_g_per_cm3": 11.03, "formation_energy_eV_per_atom": -0.568, "band_gap_eV": 0.0, "magnetic_order": "none"}, "structure": {"cell": {"a": 6.037}, "sites": [["Ni", "8c", 0.25, 0.25, 0.25], ["Hf", "4a", 0, 0, 0], ["Ga", "4b", 0.5, 0.5, 0.5]], "relaxed_in": "optB86b-vdW", "starting_structure": "a measured one from the Crystallography Open Database", "before_relaxation": {"space_group": "Fm-3m", "cell": {"a": 6.045}, "sites": [["Ni", "8c", 0.25, 0.25, 0.25], ["Hf", "4a", 0, 0, 0], ["Ga", "4b", 0.5, 0.5, 0.5]]}}, "measured": ["Measured at an unlisted temperature: a = 6.045 Å (Materials Letters 1, 90, 1983; COD 1523077). The relaxed volume is 0.4% smaller."], "notes_on_the_results": {"notes": ["Relaxed Ni₂HfGa: space group Fm-3m, 4 atoms in the primitive cell, 13.75 Å³ per atom, 11.03 g/cm³", "Neighbours: Ni has 4 Hf at 2.61 Å, 4 Ga at 2.61 Å and 6 Ni at 3.02 Å. Hf has 8 Ni at 2.61 Å and 6 Ga at 3.02 Å. Ga has 8 Ni at 2.61 Å and 6 Hf at 3.02 Å.", "Formation energy: −0.568 eV per atom, from ferromagnetic fcc Ni (space group Fm-3m), hcp Hf (space group P6_3/mmc) and α-Ga (space group Cmce).", "Magnetism: no moments. No lower state came from starting with parallel or opposed spins.", "Band gap (optB86b-vdW): none, so it is a metal. The density of states at the Fermi level, averaged over about 0.1 eV, is 0.72 per eV per atom."]}, "run_times": {"this_calculation": ["VASP, optB86b-vdW single point, 11 runs (light settings): from 25 s (4 atoms, 432 k-points) to 2.6 min (8 atoms, 256 k-points, spin-polarised) on 16 vCPUs, summing to 14 min.", "The learned potential PET-OMat, finite-difference Hessian to precondition DFT's relaxation, 2 runs (4 atoms): 8 to 9 s each on 4 vCPUs (AMD EPYC).", "VASP, optB86b-vdW relaxation, 2 runs (4 atoms): 58 s (7×7×7 k-mesh, 4 steps) and 2.3 min (2,000 k-points, 3 steps) on 16 vCPUs (AMD EPYC).", "VASP, optB86b-vdW single point with band energies (4 atoms, 9×9×9 k-mesh, bands at 72 k-points): 61 s on 16 vCPUs (AMD EPYC).", "Together these used 4.8 vCPU-hours."]}}